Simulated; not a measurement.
{"material": "amorphous Ta₀.₈Dy₀.₂O₁.₉₇N₀.₂₂ on 4H-SiC", "family": "amorphous insulators on GaN and silicon carbide", "design": {"channel": "4H-SiC", "host": "Ta", "guest": "Dy", "share": 0.2, "nitrogen": 0.1}, "what": "one cell of amorphous Ta₀.₈Dy₀.₂O₁.₉₇N₀.₂₂", "formula": "Dy6Ta25N7O61", "method": "Quenched from the melt with the learned potential PET-MAD, which also gave the vibrations, and relaxed with its cell in r²SCAN (our DFT code). The gap with vibrations is from one snapshot, so its difference from the gap at rest is noisy. A gap is at Γ. It passes over one filled level for every 20 anions, and up to as many empty ones that are spread over fewer than ten atoms. The optical permittivity is from r²SCAN in VASP.", "check_against_measurements": {"summary": "Barriers for holes were compared with 18 photoemission values from three groups, mostly of simple oxides on GaN. A change of insulator within one group's values was 0.63 eV off, against 1.03 eV for predicting no change, but among the metal oxides alone it was hardly better than predicting no change. Barriers for electrons failed the same check (1.6 eV off, no better than no change), and oxynitrides, the interface's own dipole and the other properties are unchecked.", "properties": {"barrier for holes": {"bar": "missed, with an error in a change of 0.63 eV, where 0.5 was allowed and predicting no change gives 1.03", "least_change_taken_as_resolved": "0.65 eV"}}, "failed": {"barrier for electrons": "an error in a change of 1.63 eV, against a bar of 0.50 and 1.60 for predicting no change"}}, "known_limit": "Against 12 measured cases on GaN and SiC, ten of this method's conduction edges were within about 0.8 eV, as often high as low. MgO's was about 3 eV too low, and that of an oxide of Al and Ti 1.5 eV too high. So a change in the barrier for electrons between insulators was no better than predicting none. Where our DFT code holds a lanthanide's 4f shell in the core, it uses pslibrary's PAW files with an added f projector. That projector was set by agreement with VASP, so a repeat in VASP isn't wholly independent.", "caveats": ["The learned potential treated Dy as Y. DFT has Dy with its 4f shell in the core, so the edges leave out any 4f levels.", "By our own rule, a cell is partly crystallised if its cations' strongest Bragg peak is over half a perfect crystal's. Glassy ones have 0.15 to 0.4 of it, and some lie between.", "The hybrid's gaps of these glasses can miss those of real films by about 2 eV either way. Silica's is 9.9 eV against a measured 8.9 (Afanas'ev and Stesmans, 2000), and MgO's barriers on GaN are 2.3 eV for holes and 0.1 for electrons, against a measured 1.2 and 2.8 (Supardan and colleagues, 2019)."], "quench_ps": 14.1, "partly_crystallised": false, "density_g_cm3": 7.805, "optical_permittivity_zz": 4.468, "gap_ev": {"r2scan": 3.787, "hse06": 4.75, "dielectric_dependent_pbe0": 5.287, "dielectric_dependent_pbe0_with_vibrations": 5.067}, "cations": {"Dy": {"anions_around": 6.333, "median_bond_angstrom": 2.288}, "Ta": {"anions_around": 5.76, "median_bond_angstrom": 1.99}}, "largest_force_left_ev_angstrom": 0.018, "structure_from_learned_potential": {"lattice_angstrom": [[11.307, 0.0, 0.0], [0.0, 11.307, 0.0], [0.0, 0.0, 11.307]], "sites_fractional": [["O", 0.6699, 0.8363, 0.3071], ["Ta", 0.3399, 0.7269, 0.5277], ["N", 0.1482, 0.2505, 0.8609], ["O", 0.4969, 0.6412, 0.4364], ["Ta", 0.9107, 0.6085, 0.3505], ["O", 0.2124, 0.2802, 0.6123], ["N", 0.075, 0.3125, 0.0739], ["Ta", 0.8739, 0.1227, 0.3103], ["O", 0.5168, 0.0048, 0.7944], ["O", 0.2237, 0.6362, 0.1511], ["Ta", 0.2329, 0.3444, 0.9948], ["O", 0.191, 0.782, 0.556], ["O", 0.8777, 0.2999, 0.9089], ["O", 0.2221, 0.4831, 0.8969], ["O", 0.1615, 0.3796, 0.3987], ["Ta", 0.0696, 0.6632, 0.1146], ["Ta", 0.4074, 0.0721, 0.0806], ["Ta", 0.0079, 0.2111, 0.9522], ["O", 0.6443, 0.6866, 0.0611], ["Ta", 0.7187, 0.0036, 0.5121], ["O", 0.992, 0.2354, 0.6166], ["O", 0.6841, 0.3728, 0.0305], ["O", 0.3729, 0.1544, 0.471], ["Dy", 0.4015, 0.5103, 0.8198], ["N", 0.5492, 0.1579, 0.0162], ["O", 0.7406, 0.0559, 0.9052], ["O", 0.2785, 0.5793, 0.4323], ["O", 0.6333, 0.4216, 0.4547], ["O", 0.5237, 0.4795, 0.1975], ["O", 0.7129, 0.7704, 0.8001], ["O", 0.991, 0.2365, 0.2935], ["O", 0.0985, 0.0039, 0.6403], ["Dy", 0.1074, 0.6086, 0.7767], ["N", 0.903, 0.7135, 0.1919], ["N", 0.3772, 0.018, 0.2453], ["O", 0.6653, 0.6102, 0.6272], ["O", 0.4082, 0.3958, 0.0014], ["O", 0.4732, 0.6986, 0.8802], ["O", 0.2498, 0.4025, 0.1786], ["Ta", 0.3853, 0.2299, 0.6467], ["Ta", 0.9429, 0.3929, 0.5918], ["Ta", 0.0988, 0.3696, 0.2438], ["Dy", 0.0397, 0.8848, 0.4801], ["O", 0.1461, 0.0154, 0.3932], ["O", 0.5933, 0.5027, 0.8393], ["O", 0.8269, 0.4151, 0.7078], ["Ta", 0.9512, 0.9177, 0.0898], ["O", 0.0176, 0.5165, 0.2264], ["Ta", 0.5013, 0.8874, 0.2911], ["Ta", 0.3078, 0.0212, 0.3971], ["O", 0.9435, 0.8783, 0.9189], ["O", 0.7775, 0.8938, 0.0927], ["O", 0.3497, 0.958, 0.9845], ["O", 0.5602, 0.9579, 0.1309], ["O", 0.5454, 0.1783, 0.6247], ["O", 0.4212, 0.7732, 0.6583], ["O", 0.397, 0.3226, 0.7769], ["Ta", 0.635, 0.1155, 0.7797], ["Dy", 0.3753, 0.8755, 0.8122], ["O", 0.1558, 0.8156, 0.7995], ["O", 0.0092, 0.0803, 0.82], ["O", 0.5853, 0.023, 0.413], ["Dy", 0.5576, 0.2404, 0.4182], ["O", 0.0449, 0.6229, 0.9637], ["O", 0.8171, 0.668, 0.4849], ["O", 0.7291, 0.6044, 0.2999], ["O", 0.9225, 0.8576, 0.6525], ["Ta", 0.5362, 0.3482, 0.1022], ["O", 0.7858, 0.5622, 0.9124], ["O", 0.9422, 0.9776, 0.2496], ["O", 0.774, 0.1367, 0.1739], ["O", 0.6466, 0.277, 0.8137], ["O", 0.7453, 0.0753, 0.6606], ["O", 0.5177, 0.2435, 0.232], ["Ta", 0.6768, 0.0591, 0.0598], ["O", 0.7034, 0.8527, 0.5655], ["Ta", 0.6375, 0.6585, 0.8964], ["O", 0.0278, 0.7058, 0.3963], ["Ta", 0.7372, 0.7433, 0.1863], ["O", 0.7541, 0.1799, 0.4135], ["O", 0.4527, 0.7522, 0.2222], ["O", 0.2926, 0.0993, 0.7133], ["O", 0.9227, 0.6445, 0.7169], ["O", 0.9893, 0.0738, 0.0499], ["Ta", 0.0221, 0.9114, 0.776], ["Ta", 0.7466, 0.4052, 0.8685], ["Ta", 0.6464, 0.5799, 0.4617], ["Ta", 0.1282, 0.1621, 0.7042], ["O", 0.3939, 0.3735, 0.538], ["Dy", 0.3724, 0.5771, 0.2554], ["O", 0.8732, 0.9999, 0.4473], ["O", 0.2919, 0.5696, 0.6622], ["N", 0.0811, 0.4731, 0.6271], ["O", 0.0921, 0.8318, 0.1048], ["O", 0.3, 0.194, 0.0515], ["Ta", 0.795, 0.7226, 0.6567], ["O", 0.9097, 0.4545, 0.4344], ["Ta", 0.2388, 0.4495, 0.5404], ["N", 0.3846, 0.8699, 0.4292]]}, "structure_after_r2scan": {"lattice_angstrom": [[11.68, -0.079, -0.05], [-0.079, 11.127, -0.099], [-0.05, -0.099, 10.761]], "sites_fractional": [["O", 0.6741, 0.841, 0.312], ["Ta", 0.3375, 0.7286, 0.5296], ["N", 0.1357, 0.2471, 0.8503], ["O", 0.4928, 0.6479, 0.4496], ["Ta", 0.9057, 0.5978, 0.3513], ["O", 0.2147, 0.2724, 0.6132], ["N", 0.0931, 0.299, 0.0808], ["Ta", 0.8679, 0.1383, 0.3196], ["O", 0.452, 0.068, 0.7645], ["O", 0.2311, 0.6617, 0.1568], ["Ta", 0.2451, 0.34, 0.9882], ["O", 0.1972, 0.7987, 0.523], ["O", 0.8944, 0.3286, 0.9316], ["O", 0.2359, 0.4841, 0.8939], ["O", 0.1869, 0.3626, 0.3952], ["Ta", 0.08, 0.6721, 0.1213], ["Ta", 0.422, 0.0766, 0.075], ["Ta", 0.0067, 0.2137, 0.9545], ["O", 0.6636, 0.6701, 0.0446], ["Ta", 0.7173, 0.9419, 0.5134], ["O", 0.9927, 0.2403, 0.5888], ["O", 0.7017, 0.3826, 0.0381], ["O", 0.3898, 0.1604, 0.483], ["Dy", 0.4086, 0.4857, 0.8039], ["N", 0.5589, 0.1538, 0.9817], ["O", 0.7263, 0.032, 0.8901], ["O", 0.2853, 0.5714, 0.4282], ["O", 0.6146, 0.4263, 0.4625], ["O", 0.541, 0.4863, 0.2139], ["O", 0.7031, 0.782, 0.7956], ["O", 0.9976, 0.2309, 0.2934], ["O", 0.0563, 0.9941, 0.6239], ["Dy", 0.1284, 0.6205, 0.7793], ["N", 0.8994, 0.7104, 0.1873], ["N", 0.3934, 0.0226, 0.2474], ["O", 0.6441, 0.6012, 0.6601], ["O", 0.4174, 0.4057, 0.0153], ["O", 0.4709, 0.6681, 0.8693], ["O", 0.2439, 0.4194, 0.1702], ["Ta", 0.3753, 0.2113, 0.6714], ["Ta", 0.9464, 0.4033, 0.5744], ["Ta", 0.0971, 0.3726, 0.2497], ["Dy", 0.0365, 0.9046, 0.4452], ["O", 0.1662, 0.0249, 0.3828], ["O", 0.5989, 0.4757, 0.8549], ["O", 0.8433, 0.4021, 0.7025], ["Ta", 0.9459, 0.9189, 0.1002], ["O", 0.0302, 0.5315, 0.2245], ["Ta", 0.5085, 0.8852, 0.2899], ["Ta", 0.3216, 0.0239, 0.4025], ["O", 0.9355, 0.8729, 0.9252], ["O", 0.7748, 0.8955, 0.0987], ["O", 0.3636, 0.9548, 0.9806], ["O", 0.5659, 0.9645, 0.1275], ["O", 0.5437, 0.2246, 0.6456], ["O", 0.4021, 0.7943, 0.6716], ["O", 0.3548, 0.2868, 0.8261], ["Ta", 0.6089, 0.1226, 0.786], ["Dy", 0.3202, 0.9185, 0.7894], ["O", 0.1442, 0.8327, 0.7962], ["O", 0.9962, 0.0751, 0.8173], ["O", 0.6054, 0.0221, 0.4183], ["Dy", 0.5781, 0.2333, 0.4322], ["O", 0.0555, 0.624, 0.9647], ["O", 0.8366, 0.5761, 0.5322], ["O", 0.7369, 0.6163, 0.3231], ["O", 0.8629, 0.8714, 0.6477], ["Ta", 0.5526, 0.3614, 0.1045], ["O", 0.7935, 0.5804, 0.8367], ["O", 0.9385, 0.9756, 0.2725], ["O", 0.7795, 0.1405, 0.1692], ["O", 0.6985, 0.2621, 0.803], ["O", 0.6698, 0.0159, 0.6587], ["O", 0.5348, 0.2383, 0.2215], ["Ta", 0.6823, 0.0574, 0.0526], ["O", 0.7115, 0.7698, 0.5311], ["Ta", 0.6253, 0.6504, 0.8717], ["O", 0.9947, 0.7117, 0.4218], ["Ta", 0.7401, 0.741, 0.1825], ["O", 0.768, 0.2296, 0.4101], ["O", 0.4707, 0.7466, 0.2096], ["O", 0.2548, 0.075, 0.6849], ["O", 0.964, 0.7079, 0.7287], ["O", 0.9796, 0.0755, 0.058], ["Ta", 0.9948, 0.8952, 0.7655], ["Ta", 0.7613, 0.4084, 0.8647], ["Ta", 0.6365, 0.5858, 0.4844], ["Ta", 0.1048, 0.1577, 0.6896], ["O", 0.3879, 0.3902, 0.6102], ["Dy", 0.3747, 0.5731, 0.2432], ["O", 0.8524, 0.0195, 0.4638], ["O", 0.2879, 0.5891, 0.662], ["N", 0.0851, 0.4781, 0.6234], ["O", 0.0873, 0.8453, 0.1259], ["O", 0.3126, 0.193, 0.0555], ["Ta", 0.8038, 0.703, 0.6803], ["O", 0.9485, 0.4329, 0.3938], ["Ta", 0.2392, 0.4457, 0.5481], ["N", 0.401, 0.8733, 0.4307]]}, "run_times": ["r²SCAN and HSE06 on the channel's crystal in our DFT code (8 atoms): 8 s on 16 vCPUs (Intel Xeon).", "melt, quench and vibrations of the glass with PET-MAD, 6 runs (99 atoms): 1,376 to 2,006 s each on 4 vCPUs (AMD EPYC).", "r²SCAN relaxation of the glass in our DFT code, 6 runs (99 atoms): 185 to 943 s each on 16 vCPUs (Intel Xeon).", "levels of the glass in our DFT code, once with HSE06 and twice with dielectric-dependent PBE0, 6 runs (99 atoms): 320 to 649 s each on 16 vCPUs (Intel Xeon).", "melt and quench of the insulator on the channel with PET-MAD, 10 runs (275 atoms): 1,006 to 1,798 s each on 16 vCPUs (AMD EPYC).", "r²SCAN relaxation of the stack in our DFT code, 10 runs (371 atoms): 267 to 948 s each on 16 vCPUs (AMD EPYC, Intel Xeon)."]}